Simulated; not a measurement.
{"formula": "Ti6O", "space_group": "P-31m", "property": "phonon spectrum", "method": {"name": "harmonic phonons by finite displacements in r²SCAN", "program": "The DFT code for the forces and phonopy 4.13 for the interpolation, with our own scripts for the force constants and sums", "known_error": "In our tests on crystals that r²SCAN makes metals without moments, the entropy at 298 K was typically 2% from the measured one and at worst 13% too low (13 crystals), the highest optical frequency at Γ, without any longitudinal shift, typically 4% and at worst 14% (14), and the zone's boundary wasn't tested."}, "notes": ["The force constants are from frozen waves at 8 distinct wavevectors, on a superlattice that is at least 13 Å across.", "The electrons are smeared by 0.15 eV, which weakens any anomaly that comes from the Fermi surface.", "The sums over the modes are given whether or not the crystal survives to each temperature, and leave out anharmonicity, thermal expansion and the electrons' part.", "The k-points can move a metal's low modes far: in our tests a denser mesh raised one by half in one metal, and made a large imaginary one real in another.", "An instability that the Fermi surface causes between the calculated wavevectors could be missed, as could a weak one to a uniform strain.", "The Debye temperature is that of a Debye spectrum with the same mean frequency, and can lie far from the usual one, which rests on the sound waves.", "The dispersion's lines are in the reciprocal axes of the conventional cell, and run from Γ up to the wave that doubles the primitive cell. A point with * is interpolated, which is least sure for the lowest branches, and can make a real mode imaginary.", "The remaining notes are on the crystal's structure and ground state.", "A real form can lie above another if it is made at high pressure or temperature. DFT can also misrank two forms, as r²SCAN puts rutile above anatase, and hcp Co above bcc."], "values": {"has_imaginary_modes": false, "highest_frequency_cm-1": 507, "optical_frequencies_at_gamma_cm-1": [154, 154, 186, 186, 199, 199, 236, 236, 236, 260, 269, 269, 284, 286, 357, 479, 479, 502], "frequencies_at_zone_boundary_cm-1": {"A": [108, 108, 114, 114, 138, 138, 202, 202, 210, 238, 243, 271, 274, 274, 281, 281, 306, 333, 483, 483, 507], "M": [121, 125, 139, 141, 154, 159, 211, 211, 215, 216, 232, 237, 254, 254, 264, 266, 287, 321, 478, 478, 496], "L": [128, 142, 148, 163, 172, 194, 208, 212, 219, 226, 235, 238, 250, 263, 273, 280, 287, 334, 481, 481, 500]}, "dispersion_cm-1": {"(ζ, 0, 0)": {"ζ = 0": [0, 0, 0, 154, 154, 186, 186, 199, 199, 236, 236, 236, 260, 269, 269, 284, 286, 357, 479, 479, 502], "ζ = 1/8*": [33, 39, 64, 160, 164, 181, 185, 196, 197, 223, 237, 247, 260, 263, 266, 285, 286, 353, 479, 479, 501], "ζ = 1/4*": [70, 76, 114, 160, 168, 177, 188, 198, 202, 213, 236, 250, 253, 256, 264, 281, 288, 341, 479, 479, 499], "ζ = 3/8*": [105, 106, 142, 142, 162, 164, 203, 206, 213, 222, 229, 235, 254, 255, 264, 273, 288, 328, 478, 479, 497], "ζ = 1/2": [121, 125, 139, 141, 154, 159, 211, 211, 215, 216, 232, 237, 254, 254, 264, 266, 287, 321, 478, 478, 496]}, "(ζ, ζ, 0)": {"ζ = 0": [0, 0, 0, 154, 154, 186, 186, 199, 199, 236, 236, 236, 260, 269, 269, 284, 286, 357, 479, 479, 502], "ζ = 1/6*": [70, 85, 135, 151, 165, 177, 194, 196, 210, 211, 234, 247, 252, 256, 262, 279, 288, 336, 478, 479, 498], "ζ = 1/4*": [93, 118, 124, 148, 168, 177, 205, 210, 213, 224, 231, 242, 250, 251, 259, 273, 285, 319, 478, 479, 497], "ζ = 1/3*": [93, 123, 123, 142, 175, 175, 207, 207, 223, 236, 236, 240, 240, 251, 267, 267, 279, 310, 478, 478, 496], "ζ = 1/2": [121, 125, 139, 141, 154, 159, 211, 211, 215, 216, 232, 237, 254, 254, 264, 266, 287, 321, 478, 478, 496]}, "(0, 0, ζ)": {"ζ = 0": [0, 0, 0, 154, 154, 186, 186, 199, 199, 236, 236, 236, 260, 269, 269, 284, 286, 357, 479, 479, 502], "ζ = 1/8*": [32, 32, 66, 148, 148, 190, 190, 190, 190, 237, 242, 242, 259, 269, 269, 283, 287, 355, 480, 480, 503], "ζ = 1/4*": [64, 64, 129, 136, 136, 169, 169, 198, 198, 240, 255, 255, 255, 271, 271, 278, 293, 348, 483, 483, 505], "ζ = 3/8*": [92, 92, 124, 124, 147, 147, 182, 202, 202, 242, 248, 268, 268, 273, 278, 278, 301, 339, 483, 483, 506], "ζ = 1/2": [108, 108, 114, 114, 138, 138, 202, 202, 210, 238, 243, 271, 274, 274, 281, 281, 306, 333, 483, 483, 507]}}, "density_of_states": {"bin_width_cm-1": 40, "percent_of_modes": [0, 1, 5, 13, 15, 18, 23, 7, 4, 0, 0, 3, 11]}, "mean_frequency_cm-1": 253, "mean_frequency_by_element_cm-1": {"Ti": 220, "O": 447}, "debye_temperature_of_the_mean_frequency_K": 485, "widest_gap_cm-1": 121, "branch_groups": [{"branches": 18, "range_cm-1": [0, 357], "kinetic_energy_percent": {"Ti": 98}}, {"branches": 2, "range_cm-1": [478, 483], "kinetic_energy_percent": {"O": 84, "Ti": 16}}, {"branches": 1, "range_cm-1": [496, 507], "kinetic_energy_percent": {"O": 88, "Ti": 12}}], "zero_point_energy_meV_per_atom": 47.0, "vibrational_free_energy_meV_per_atom": {"50 K": 47, "100 K": 45, "200 K": 34, "298 K": 14, "600 K": -89, "1000 K": -284}, "vibrational_entropy_J_per_K_mol_atoms": {"50 K": 1.0, "100 K": 5.5, "200 K": 15.9, "298 K": 24.0, "600 K": 40.2, "1000 K": 52.7}, "isochoric_heat_capacity_J_per_K_mol_atoms": {"50 K": 2.9, "100 K": 10.7, "200 K": 18.9, "298 K": 21.8, "600 K": 24.1, "1000 K": 24.6}, "isochoric_specific_heat_at_298_K_J_per_g_K": 0.502, "mean_on_site_force_constant_N_per_m": {"Ti": 152, "O": 198}, "rms_displacement_along_one_axis_at_298_K_Å": {"Ti": 0.072, "O": 0.07}, "rms_displacement_along_one_axis_at_0_K_Å": {"Ti": 0.043, "O": 0.052}, "rms_displacement_by_axis_at_298_K_Å": {"Ti": {"c": 0.069, "perpendicular to c": 0.073}, "O": {"c": 0.065, "perpendicular to c": 0.072}}}, "structure": {"cell": {"a": 5.104, "c": 4.724}, "sites": [["Ti", "6k", 0.3305, 0, 0.2604], ["O", "1a", 0, 0, 0]], "relaxed_in": "r²SCAN", "starting_structure": "a calculated one from the Materials Project"}, "ground_state": {"method": "r²SCAN", "program": "dft", "energy_above_hull_meV_per_atom": 12, "magnetic_order": "none"}, "notes_on_the_results": {"notes": ["The zone's boundary is listed only where a wave doubles the cell. The softest mode there has 100% of its kinetic energy on Ti, and moves the atoms mostly perpendicular to c. Ti moves furthest.", "The remaining notes are on the crystal's structure and ground state.", "The crystal lies 12 meV per atom above another structure of this formula, a measured one (COD 1529015) in space group P-31c."]}, "run_times": {"this_property": ["r²SCAN single point (7 atoms, 1,200 k-points): 27 s on 4 vCPUs (AMD EPYC).", "r²SCAN single point, 44 runs: from 27 s (7 atoms, 1,200 k-points) to 6.0 min (42 atoms, 200 k-points) on 16 vCPUs, summing to 1.8 h.", "phonopy, phonon spectrum and thermal properties from given force constants (7 atoms): 2 s on 4 vCPUs (AMD EPYC).", "phonopy, phonon density of states from given force constants (7 atoms): 2 s on 4 vCPUs (AMD EPYC).", "phonopy, phonon dispersion from given force constants (7 atoms): 2 s on 4 vCPUs (AMD EPYC).", "Together these used 29 vCPU-hours."]}}